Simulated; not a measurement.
{"formula": "PdTiF6", "space_group": "R-3", "property": "dielectric response", "method": {"name": "r²SCAN finite displacements for the vibrations and the Born charges, by forces and Berry phases, and HSE06 perturbation theory for the electronic permittivity, at 0 K, in its magnetic order and averaged over that order's domains", "program": "dft", "known_error": "In our tests of this method on magnetic insulators in which HSE06 gave a value, most of them with a U, the electronic permittivity was typically 5% from the measured one (12 crystals, whose mean errors reached 10%), and the static one typically 7% (15, many measured at room temperature, whose mean errors reached 21%), but no tested crystal had a moment on a 4d or 5d metal."}, "notes": ["Perturbation theory here doesn't take r²SCAN with spin, so the electronic permittivity is HSE06's, on the same structure.", "The indices and the reflectance, at normal incidence, hold well below the gap and above the vibrations, and the polarisability is by Clausius and Mossotti's relation. A single permittivity is a mean over directions, and the single index and the reflectance follow from the mean electronic permittivity. The principal indices are listed lowest first, and the birefringence is their spread.", "Tensors have x along a and y in the plane of a and b, and a Born tensor is that of the atom at its site's listed position, with a row for each direction of the field.", "The listed frequencies are harmonic, at Γ and transverse, with each degenerate set given once. Stability away from Γ wasn't calculated.", "The remaining notes are on the crystal's structure and ground state.", "r²SCAN can choose the wrong magnetic order, or give one to a crystal that really has none."], "caution": "The crystal's structure or ground state is in some doubt; see the notes after the results.", "structure": {"cell": {"a": 5.152, "c": 14.113}, "sites": [["Pd", "3a", 0, 0, 0], ["Ti", "3b", 0, 0, 0.5], ["F", "18f", 0.0276, 0.3801, 0.2435]], "relaxed_in": "r²SCAN", "starting_structure": "a calculated one, made by putting other elements into a structure from the Materials Project or the Crystallography Open Database and relaxing it with the learned potential PET-OMat"}, "values": {"static_permittivity": 7.25, "electronic_permittivity": 2.75, "ionic_permittivity": 4.5, "refractive_index": 1.66, "principal_refractive_indices": [1.645, 1.645, 1.685], "birefringence": 0.04, "reflectance_below_the_gap": 0.061, "electronic_polarisability_Å3_per_formula_unit": 9.51, "static_permittivity_tensor": [[6.93, 0, 0], [0, 6.93, 0], [0, 0, 7.9]], "electronic_permittivity_tensor": [[2.71, 0, 0], [0, 2.71, 0], [0, 0, 2.84]], "born_charges_e": [{"site": "Pd", "mean": 2.56, "tensor": [[2.47, -0.29, 0], [0.29, 2.47, 0], [0, 0, 2.76]]}, {"site": "Ti", "mean": 5.29, "tensor": [[5.18, 0.83, 0], [-0.83, 5.18, 0], [0, 0, 5.53]]}, {"site": "F", "mean": -1.31, "tensor": [[-1.38, -0.7, 0.83], [-0.52, -1.17, 0.64], [0.79, 0.71, -1.38]]}], "infrared_active_frequencies_cm-1": [151, 158, 196, 235, 322, 332, 510, 521], "permittivity_that_each_adds": [0.34, 0.38, 0.73, 0.49, 0.02, 0.34, 1.4, 0.79], "other_optical_frequencies_cm-1": [119, 202, 276, 296, 478, 626], "highest_polar_longitudinal_frequency_cm-1": 720}, "ground_state": {"method": "r²SCAN", "program": "dft", "energy_above_hull_meV_per_atom": 0, "magnetic_order": "antiferromagnetic"}, "notes_on_the_results": {"notes": ["Of the 4.50 that the ions add to the mean permittivity, 1.40 comes from the vibration at 510 cm⁻¹ (kinetic energy 64% F and 36% Ti), 0.79 from that at 521 cm⁻¹ (59% F and 41% Ti) and 0.73 from that at 196 cm⁻¹ (53% F, 30% Pd and 17% Ti). The lowest vibration that adds 0.1 or more is at 151 cm⁻¹ (84% F and 15% Pd), and adds 0.34. The polar vibrations' mean frequency, weighted by what each adds and taken over inverse squares, is 254 cm⁻¹.", "The lowest optical vibration's kinetic energy is 100% F, and the highest one's 100% F.", "The structure's symmetry forbids piezoelectricity.", "For comparison, the crystal was relaxed again and calculated wholly in PBEsol, with a U of 3.5 eV on Pd. Its volume there is 4.4% larger. Its gap on the k-mesh is then 2.68 eV. That gives a mean electronic permittivity of 3.15 and a static one of 7.75, with the lowest vibration at 96 cm⁻¹. That relaxation, and any run in PBEsol with phonons or Berry phases, count in this record's times, but not in its values.", "The remaining notes are on the crystal's structure and ground state.", "Without a U, the gap in r²SCAN of a compound with moments on an open d shell can be several times too narrow."]}, "run_times": {"this_property": ["r²SCAN finite-difference Γ-point phonons with their ground state (16 atoms, 80 k-points, spin-polarised): 6.8 min on 16 vCPUs (AMD EPYC).", "r²SCAN single point with Berry-phase polarisation, 25 runs (16 atoms, 144 k-points, spin-polarised): 15 to 42 s each on 16 vCPUs, summing to 10 min.", "HSE06 single point (16 atoms, 24 k-points, spin-polarised): 32 s on 16 vCPUs (AMD EPYC).", "HSE06 DFPT permittivity and Born charges with their ground state (16 atoms, 24 k-points, further k-points of its own for the field's response, spin-polarised): 3.9 min on 32 vCPUs (AMD EPYC).", "PBEsol+U single point, 2 runs (16 atoms, spin-polarised): 30 s (168 k-points) and 31 s (48 k-points) on 4 vCPUs (Intel Xeon).", "PBEsol+U relaxation (16 atoms, 48 k-points, spin-polarised, 6 steps): 15 s on 16 vCPUs (AMD EPYC).", "PBEsol+U single point with band energies, 2 runs (16 atoms, 168 k-points, spin-polarised): 63 s (bands at 52 k-points) and 68 s (bands at 132 k-points) on 4 vCPUs (Intel Xeon Platinum 8488C).", "PBEsol+U DFPT Γ-point phonons, permittivity and Born charges with their ground state (16 atoms, 75 k-points, further k-points of its own for the field's response, spin-polarised): 1.9 min on 16 vCPUs (AMD EPYC).", "Together these used 7.5 vCPU-hours."]}}